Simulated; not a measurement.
{"material": "ZrO2 with Y on 6.25% of the cation sites and Ta on 6.25% of the cation sites, as a (001) film at 0% biaxial strain", "wanted": "its permittivity, stiffness and piezoelectric constants", "series": ["Fluorite oxides with 2 Y on cation sites and 2 Ta on cation sites, in a cell of 32 formula units, as a (001) film at 0% strain: the host changes", "ZrO2 with 2 X on cation sites and 2 Ta on cation sites, in a cell of 32 formula units, as a (001) film at 0% strain: the element X changes", "ZrO2 with 2 Y on cation sites and 2 Ta on cation sites, in a cell of 32 formula units, as a (001) film: the strain changes"], "method": "Plane-wave PAW DFT in our DFT code, at 0 K, in a neutral periodic cell of 32 formula units, Zr28Y2Ta2O64, with a smooth cutoff centred at 570 eV (510 in HSE06). Structures were searched with the learned potential PET-MAD, and relaxed on the forces of r²SCAN+rVV10. The cations are in one fixed quasi-random arrangement. The search for the tetragonal phase leans against forms in which Hf and Zr lose their eighth bond, so such a form can lie lower. The film is a bulk cell with no surfaces, whose plane is held at this strain from the same composition's stress-free polar phase (positive is tensile). It can stretch and shear out of that plane. The other phases are clamped to that plane, each in the lowest of the orientations that fit it best. One that wasn't found may last in an orientation that fits less well. Values in r²SCAN, PBEsol and LDA are each relaxed again in that functional, on its own lattice. Gaps are between the last filled and the first empty level on four k-points that include Γ, after a search for lower electronic states, and HSE06's are on the r²SCAN+rVV10 structures. Optical permittivities and Born charges are by perturbation theory, on k-points that our DFT code refines. The ions' harmonic response, the stiffness and the Berry phases are by finite differences on the k-point (¼, ¼, ¼).", "definitions": "Permittivities are relative and at fixed strain, stiffnesses are at fixed field, and piezoelectric constants are the proper ones. All are those of one domain, with no part from moving walls, hopping defects or a change of phase. Axes 1, 2 and 3 are x, y and z, which lie along or near each cell's a, b and c. In the polar phase a is the long axis, and c points along the polarisation as counted from the fluorite structure. The tetragonal phase has a cell like the fluorite's, and its fourfold axis is that of its largest shift, which is usually a. d33f is along the normal of the film, with the plane across it clamped. A mean is a third of the trace. Stiffnesses are the slopes of the stress in the strained state, and C13 is that of σ3. The effective polar frequency is that at which one vibration with all the Born charges' strength would give the ions' part of the permittivity. The shifts are means along axis 3, for a field or a strain along it, and linearity is tested only there. Coordinations are Hoppe's effective ones.", "known_errors": ["Mean errors of r²SCAN+rVV10 against measurements at room temperature, with marks that were set beforehand: monoclinic and polar fluorites' static permittivity, 17% on 4 values (mark 25%); bulk yttria-stabilised zirconia's static permittivity, 21% on 4 values (mark 20%) and 44% on 1 change with doping, which misses; doped tetragonal and cubic films' static permittivity, 41% on 6 values (mark 25%), which misses; yttria-stabilised zirconia's optical permittivity, 9% on 1 value (mark 10%).", "For HfO2 and its alloys alone, the sizes were off by these amounts: static permittivity −31 to +145% (8 values).", "For ZrO2 and its alloys alone, the sizes were off by these amounts: static permittivity −11 to +27% (6 values); optical permittivity +9% (1 value).", "Laboratories differ by up to about half on these permittivities. Stiffnesses, piezoelectric constants, strained films and uncompensated vacancies weren't checked against measurements.", "Against denser k-meshes, in one or two doped cells, the semilocal permittivities, stiffnesses and e33 moved by 0.2% at most, and the shears' e by under 2%, but the one k-point splits tetragonal HfO2's two equal principal values by up to 6%.", "In 16 polar cells VASP, along our DFT code's patterns of shifts, differed on average by 2.9% in the ions' part of ε33, 3.7% in e33 and 0.6% in C33.", "In 3 doped hafnias, the standard deviation between two or three quasi-random arrangements was 0 to 2% in the monoclinic phase's mean static permittivity, 1 to 5% in the polar one's, 18 to 39% in the tetragonal one's and 7 to 43% in e33.", "In 5 doped zirconias, the standard deviation between two or three quasi-random arrangements was 0 to 1% in the monoclinic phase's mean static permittivity, 1 to 10% in the polar one's, 2 to 7% in the tetragonal one's and 3 to 32% in e33."], "phases": {"polar orthorhombic (Pca2₁)": {"mean_static_permittivity": {"r²SCAN+rVV10": 25.4, "r²SCAN": 26.3, "PBEsol": 26.7, "LDA": 24.9}, "static_permittivity_normal_to_the_film": {"r²SCAN+rVV10": 27.1, "r²SCAN": 28.1, "PBEsol": 27.7, "LDA": 25.8}, "static_permittivity_11_22_33": {"r²SCAN+rVV10": [21.7, 27.5, 27.1], "r²SCAN": [22.2, 28.7, 28.1], "PBEsol": [23.0, 29.5, 27.7], "LDA": [21.5, 27.2, 25.8]}, "mean_optical_permittivity": {"r²SCAN+rVV10": 5.04, "r²SCAN": 5.02, "PBEsol": 5.5, "LDA": 5.49}, "e33_C_per_m2": {"r²SCAN+rVV10": -1.69, "r²SCAN": -1.52, "PBEsol": -1.57, "LDA": -1.79}, "e31_C_per_m2": {"r²SCAN+rVV10": -1.74, "r²SCAN": -2.05, "PBEsol": -1.62, "LDA": -1.23}, "e32_C_per_m2": {"r²SCAN+rVV10": -1.86, "r²SCAN": -1.88, "PBEsol": -1.74, "LDA": -1.66}, "e15_C_per_m2": {"r²SCAN+rVV10": -0.24, "r²SCAN": -0.31, "PBEsol": -0.25, "LDA": -0.16}, "e24_C_per_m2": {"r²SCAN+rVV10": 0.76, "r²SCAN": 0.77, "PBEsol": 0.8, "LDA": 0.8}, "d33f_pm_per_V": {"r²SCAN+rVV10": -4.64, "r²SCAN": -4.12, "PBEsol": -4.44, "LDA": -4.92}, "C11_C22_C33_GPa": {"r²SCAN+rVV10": [366, 383, 368], "r²SCAN": [340, 381, 373], "PBEsol": [356, 370, 357], "LDA": [395, 389, 367]}, "C23_C13_C12_GPa": {"r²SCAN+rVV10": [125, 109, 143], "r²SCAN": [125, 100, 131], "PBEsol": [125, 111, 142], "LDA": [133, 128, 164]}, "C44_C55_C66_GPa": {"r²SCAN+rVV10": [86, 87, 123], "r²SCAN": [84, 80, 118], "PBEsol": [80, 82, 118], "LDA": [85, 91, 128]}, "gap_eV": {"r²SCAN+rVV10": 4.15, "r²SCAN": 4.16, "PBEsol": 3.64, "LDA": 3.64, "HSE06": 5.27}, "lattice_constants_A": {"r²SCAN+rVV10": [5.274, 5.069, 5.091], "r²SCAN": [5.29, 5.08, 5.106], "PBEsol": [5.26, 5.059, 5.079], "LDA": [5.216, 5.024, 5.039]}, "what_explains_them_in_r²SCAN+rVV10": {"angles_deg": [89.8, 89.9, 90.0], "volume_per_cation_site_A3": 34.02, "density_g_per_cm3": 6.282, "by_element": {"Y": {"coordination": 6.8, "bond_A": 2.263, "bader_charge_e": 2.25, "mean_born_charge_e": 4.03, "shift_against_O_pm_per_MV_per_cm": 0.95, "shift_against_O_pm_per_percent_of_strain": -1.71}, "Zr": {"coordination": 6.7, "bond_A": 2.146, "bader_charge_e": 2.69, "mean_born_charge_e": 5.38, "shift_against_O_pm_per_MV_per_cm": 0.91, "shift_against_O_pm_per_percent_of_strain": -1.21}, "Ta": {"coordination": 6.6, "bond_A": 2.045, "bader_charge_e": 3.04, "mean_born_charge_e": 6.28, "shift_against_O_pm_per_MV_per_cm": 0.78, "shift_against_O_pm_per_percent_of_strain": -1.07}, "O": {"coordination": 3.4, "bond_A": 2.141, "bader_charge_e": -1.34, "mean_born_charge_e": -2.68}}, "mean_stress_in_the_plane_GPa": 0.0, "anions'_mean_polar_shift_A": 0.285, "effective_polar_frequency_per_cm": 301, "ions'_part_of_the_permittivity_33": {"linear": 22.1, "between fields of ±1 MV/cm": 22.1}, "with_the_ions_clamped": {"e33_C_per_m2": 0.65, "C33_GPa": 423}, "ions'_part_of_e33_C_per_m2": {"linear": -2.35, "between strains of ±0.5%": -2.35}}}, "tetragonal (P4₂/nmc)": {"orientation": "It has its fourfold axis in the film's plane.", "mean_static_permittivity": {"r²SCAN+rVV10": 57.7, "r²SCAN": 52.7, "PBEsol": 59.3, "LDA": 50.5}, "static_permittivity_normal_to_the_film": {"r²SCAN+rVV10": 86.5, "r²SCAN": 73.4, "PBEsol": 86.3, "LDA": 70.6}, "static_permittivity's_principal_values": {"r²SCAN+rVV10": [19.6, 66.8, 86.7], "r²SCAN": [19.3, 64.8, 73.9], "PBEsol": [20.8, 66.1, 91.1], "LDA": [21.3, 54.8, 75.5]}, "mean_optical_permittivity": {"r²SCAN+rVV10": 5.04, "r²SCAN": 5.0, "PBEsol": 5.5, "LDA": 5.51}, "gap_eV": {"r²SCAN+rVV10": 4.43, "r²SCAN": 4.5, "PBEsol": 3.91, "LDA": 3.86, "HSE06": 5.56}, "lattice_constants_A": {"r²SCAN+rVV10": [5.274, 5.069, 5.09], "r²SCAN": [5.29, 5.08, 5.108], "PBEsol": [5.26, 5.059, 5.075], "LDA": [5.216, 5.024, 5.029]}, "share_of_Hf_and_Zr_with_eight_bonds_of_those_that_vacancies_allow": {"r²SCAN+rVV10": 1.0, "r²SCAN": 0.89, "PBEsol": 1.0, "LDA": 1.0}, "what_explains_them_in_r²SCAN+rVV10": {"volume_per_cation_site_A3": 34.01, "density_g_per_cm3": 6.282, "by_element": {"Y": {"coordination": 7.6, "bond_A": 2.307, "bader_charge_e": 2.26, "mean_born_charge_e": 4.02, "shift_against_O_pm_per_MV_per_cm": 2.95}, "Zr": {"coordination": 6.4, "bond_A": 2.145, "bader_charge_e": 2.7, "mean_born_charge_e": 5.43, "shift_against_O_pm_per_MV_per_cm": 3.45}, "Ta": {"coordination": 4.9, "bond_A": 1.96, "bader_charge_e": 3.01, "mean_born_charge_e": 6.22, "shift_against_O_pm_per_MV_per_cm": 4.95}, "O": {"coordination": 3.1, "bond_A": 2.137, "bader_charge_e": -1.34, "mean_born_charge_e": -2.7}}, "mean_stress_in_the_plane_GPa": 0.6, "anions'_mean_tetragonal_shift_along_a_b_c_A": [0.28, 0.07, 0.02], "effective_polar_frequency_per_cm": 188, "ions'_part_of_the_permittivity_33": {"linear": 81.3, "between fields of ±1 MV/cm": 83.5}}}, "monoclinic (P2₁/c)": {"orientation": "It has its long axis (when stress-free) along the film's normal and its twofold axis in the film's plane.", "mean_static_permittivity": {"r²SCAN+rVV10": 20.2, "r²SCAN": 20.6, "PBEsol": 21.0, "LDA": 19.7}, "static_permittivity_normal_to_the_film": {"r²SCAN+rVV10": 16.6, "r²SCAN": 17.0, "PBEsol": 17.2, "LDA": 16.2}, "static_permittivity's_principal_values": {"r²SCAN+rVV10": [16.3, 21.7, 22.5], "r²SCAN": [16.7, 22.4, 22.8], "PBEsol": [16.9, 22.6, 23.5], "LDA": [16.0, 21.0, 22.2]}, "mean_optical_permittivity": {"r²SCAN+rVV10": 4.91, "r²SCAN": 4.87, "PBEsol": 5.32, "LDA": 5.32}, "gap_eV": {"r²SCAN+rVV10": 4.1, "r²SCAN": 4.06, "PBEsol": 3.53, "LDA": 3.55, "HSE06": 5.18}, "lattice_constants_A": {"r²SCAN+rVV10": [5.274, 5.069, 5.276], "r²SCAN": [5.29, 5.08, 5.311], "PBEsol": [5.26, 5.059, 5.286], "LDA": [5.216, 5.024, 5.237]}, "what_explains_them_in_r²SCAN+rVV10": {"angles_deg": [98.5, 90.0, 90.0], "volume_per_cation_site_A3": 34.87, "density_g_per_cm3": 6.128, "by_element": {"Y": {"coordination": 6.8, "bond_A": 2.252, "bader_charge_e": 2.24, "mean_born_charge_e": 3.99, "shift_against_O_pm_per_MV_per_cm": 0.43}, "Zr": {"coordination": 6.7, "bond_A": 2.141, "bader_charge_e": 2.68, "mean_born_charge_e": 5.3, "shift_against_O_pm_per_MV_per_cm": 0.47}, "Ta": {"coordination": 6.6, "bond_A": 2.045, "bader_charge_e": 3.03, "mean_born_charge_e": 6.31, "shift_against_O_pm_per_MV_per_cm": 0.45}, "O": {"coordination": 3.4, "bond_A": 2.138, "bader_charge_e": -1.34, "mean_born_charge_e": -2.64}}, "mean_stress_in_the_plane_GPa": -0.8, "effective_polar_frequency_per_cm": 344, "ions'_part_of_the_permittivity_33": {"linear": 11.9, "between fields of ±1 MV/cm": 11.9}}}}, "r²SCAN+rVV10_structure_of_the_polar_phase": {"cell_A": [[10.547, 0.0, 0.0], [0.0, 10.137, 0.0], [0.024, 0.043, 10.181]], "fractional_positions": {"Y": "0.9874 0.9924 0.9983; 0.4869 0.4955 0.4991", "Zr": "0.9837 0.9917 0.4997; 0.0151 0.7574 0.7487; 0.0137 0.7590 0.2508; 0.9857 0.4915 0.9996; 0.9850 0.4919 0.5004; 0.0162 0.2576 0.7476; 0.0177 0.2591 0.2504; 0.7649 0.9911 0.7516; 0.7653 0.9904 0.2501; 0.7362 0.7594 0.0029; 0.7333 0.7607 0.5031; 0.7655 0.4919 0.2487; 0.7328 0.2568 0.0022; 0.7355 0.2570 0.4984; 0.4843 0.9911 0.9989; 0.4853 0.9931 0.5021; 0.5139 0.7583 0.7485; 0.5153 0.7605 0.2496; 0.4848 0.4924 0.0002; 0.5139 0.2589 0.7506; 0.2643 0.9893 0.7502; 0.2629 0.9914 0.2474; 0.2342 0.7559 0.9982; 0.2334 0.7589 0.4985; 0.2653 0.4892 0.7504; 0.2661 0.4923 0.2503; 0.2332 0.2577 0.0016; 0.2360 0.2588 0.5007", "Ta": "0.7666 0.4899 0.7511; 0.5157 0.2590 0.2512", "O": "0.8635 0.8486 0.8701; 0.8822 0.8567 0.6240; 0.8659 0.8571 0.3760; 0.8757 0.8486 0.1291; 0.9294 0.5825 0.8122; 0.8115 0.5873 0.5798; 0.9304 0.5910 0.3222; 0.8150 0.5870 0.0681; 0.8581 0.3598 0.8709; 0.8838 0.3584 0.6261; 0.8647 0.3580 0.3751; 0.8849 0.3566 0.1233; 0.9270 0.0941 0.8086; 0.8137 0.0901 0.5661; 0.9305 0.0927 0.3206; 0.8092 0.0933 0.0745; 0.6163 0.8863 0.8749; 0.6330 0.9028 0.6249; 0.6161 0.8950 0.3750; 0.6321 0.8958 0.1239; 0.6868 0.6461 0.8158; 0.5683 0.6748 0.5732; 0.6803 0.6552 0.3255; 0.5683 0.6592 0.0693; 0.6187 0.3981 0.8718; 0.6453 0.3931 0.6309; 0.6147 0.3832 0.3662; 0.6313 0.3906 0.1256; 0.6767 0.1550 0.8282; 0.5646 0.1647 0.5687; 0.6766 0.1605 0.3150; 0.5591 0.1633 0.0788; 0.3663 0.8555 0.8746; 0.3838 0.8579 0.6252; 0.3658 0.8624 0.3740; 0.3859 0.8552 0.1230; 0.4336 0.5903 0.8196; 0.3094 0.5953 0.5757; 0.4280 0.5950 0.3087; 0.3153 0.5853 0.0650; 0.3678 0.3560 0.8778; 0.3785 0.3499 0.6286; 0.3692 0.3480 0.3679; 0.3894 0.3512 0.1284; 0.4325 0.0896 0.8187; 0.3160 0.0883 0.5666; 0.4370 0.0997 0.3140; 0.3149 0.0866 0.0665; 0.1216 0.8863 0.8684; 0.1326 0.8933 0.6225; 0.1135 0.8952 0.3733; 0.1392 0.8861 0.1276; 0.1776 0.6522 0.8221; 0.0609 0.6622 0.5669; 0.1810 0.6589 0.3206; 0.0624 0.6599 0.0681; 0.1138 0.3896 0.8752; 0.1326 0.3952 0.6243; 0.1175 0.3944 0.3758; 0.1359 0.3995 0.1245; 0.1808 0.1561 0.8227; 0.0666 0.1609 0.5687; 0.1841 0.1581 0.3212; 0.0710 0.1690 0.0776"}}, "run_times": ["one phase's search with PET-MAD, and its r²SCAN+rVV10 relaxations in our DFT code, 6 runs (96 atoms): 158 to 360 s each on 8 vCPUs (AMD EPYC).", "one phase's r²SCAN+rVV10 relaxations in our DFT code as a clamped film, with starts and steps from PET-MAD, 3 runs (96 atoms): 117 to 607 s each on 8 vCPUs (Intel Xeon).", "r²SCAN+rVV10 relaxations and responses to fields and strains, for 3 phases, in our DFT code (96 atoms): 3,093 s on 16 vCPUs (Intel Xeon).", "the phases relaxed again in r²SCAN, in our DFT code, with steps from PET-MAD (96 atoms): 186 s on 8 vCPUs (Intel Xeon).", "r²SCAN relaxations and responses to fields and strains, for 3 phases, in our DFT code (96 atoms): 3,469 s on 16 vCPUs (Intel Xeon).", "the phases relaxed again in PBEsol, in our DFT code, with steps from PET-MAD (96 atoms): 118 s on 8 vCPUs (Intel Xeon).", "PBEsol relaxations and responses to fields and strains, for 3 phases, in our DFT code (96 atoms): 3,325 s on 16 vCPUs (Intel Xeon).", "the phases relaxed again in LDA, in our DFT code, with steps from PET-MAD (96 atoms): 339 s on 8 vCPUs (Intel Xeon).", "LDA relaxations and responses to fields and strains, for 3 phases, in our DFT code (96 atoms): 3,026 s on 16 vCPUs (Intel Xeon).", "HSE06 single points in our DFT code, with a search for lower electronic states (96 atoms): 1,348 s on 16 vCPUs (Intel Xeon)."]}